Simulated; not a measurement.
{"formula": "RhRu2O6", "space_group": "P321", "property": "band gap", "method": {"name": "HSE06, without phonons or spin–orbit coupling", "program": "dft", "known_error": "In our one test on a magnet of a 4d or 5d metal HSE06's gap was about 2 eV wider than the measured one, and in 44 magnetic insulators of 3d metals it missed by 0.7 eV on average."}, "notes": ["Coordinates of k are in the reciprocal axes of the conventional cell.", "The remaining notes are on the crystal's structure and ground state.", "Without a U, r²SCAN can turn an insulating oxide or halide with moments into a metal.", "r²SCAN can give a metal moments that are too large, or that the real one lacks, and can choose the wrong order."], "caution": "Some of these results are doubtful; see the notes after them.", "values": {"band_gap_eV": 0.68, "gap_type": "direct", "valence_top_at": "A", "conduction_bottom_at": "A", "least_direct_gap_eV": 0.68}, "structure": {"cell": {"a": 8.611, "c": 4.333}, "sites": [["Rh", "1a", 0, 0, 0], ["Rh", "2d", "1/3", "2/3", 0.494], ["Ru", "3e", 0.3501, 0, 0], ["Ru", "3f", 0.6845, 0, 0.5], ["O", "6g", 0.1058, 0.226, 0.237], ["O", "6g", 0.1085, 0.5691, 0.2479], ["O", "6g", 0.2128, 0.4377, 0.7346]], "relaxed_in": "r²SCAN", "starting_structure": "a calculated one from the Alexandria database"}, "ground_state": {"method": "r²SCAN", "program": "dft", "energy_above_hull_meV_per_atom": 61, "band_gap_eV": 0.0, "magnetic_order": "ferrimagnetic"}, "notes_on_the_results": {"notes": ["Both edges belong to the minority spin.", "The conduction bands are as low at a point near k = (0, 0, 0.43), to within 0.01 eV.", "HSE06 can hold up moments and open a false gap in a compound of a 4d or 5d metal that is really a metal, as many ruthenates and molybdates are.", "The structure was relaxed as a metal's, since r²SCAN leaves it no gap.", "The remaining notes are on the crystal's structure and ground state.", "The ground state leaves out spin–orbit coupling, which is strong on Ru, and can change or remove the moments, and with them the order and any gap."]}, "run_times": {"this_property": ["HSE06 single point with band energies, 3 runs (27 atoms, 84 k-points, spin-polarised): from 5.2 min to 6.0 min (both of those: bands at 8 k-points) on 32 vCPUs (Intel Xeon), summing to 17 min.", "PBEsol+U single point, 6 runs (27 atoms, 16 k-points, spin-polarised): 20 to 53 s each on 4 vCPUs (Intel Xeon), summing to 3.6 min.", "PBEsol+U search for the lowest filling of the orbitals (27 atoms, 16 k-points, spin-polarised, light settings): 5.2 min on 4 vCPUs (Intel Xeon).", "Together these used 9.6 vCPU-hours."]}}